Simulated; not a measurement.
{"formula": "GeRuSe", "space_group": "Pmn2_1", "property": "spin–orbit splittings at the band edges", "method": {"name": "r²SCAN with spin–orbit coupling", "program": "our DFT code", "known_error": "In our tests on 11 semiconductors with no atom heavier than tellurium, r²SCAN's split-off energies were typically 5% under the measured ones (in Carrier and Wei, arXiv:cond-mat/0403409), while its gaps are usually too narrow, and its spin splittings have had only one test against measurement (Sakano et al., arXiv:1205.3005)."}, "notes": ["The bands, and so the gap, were made self-consistent with spin–orbit coupling, with no atom moved.", "Coordinates of k are in the reciprocal axes of the conventional cell."], "values": {"r²SCAN_gap_without_the_coupling_eV": 0.71, "r²SCAN_gap_with_the_coupling_eV": 0.66, "valence_top_at": "near k = (0.17, 0, 0.5)", "conduction_bottom_at": "near k = (0.22, 0, 0)", "valence_spin_splitting_meV": 0, "conduction_spin_splitting_meV": 53}, "structure": {"cell": {"a": 3.025, "b": 5.504, "c": 6.245}, "sites": [["Ge", "2a", 0, 0.0681, 0], ["Ru", "2a", 0, 0.2595, 0.348], ["Se", "2a", 0, 0.4218, 0.728]], "relaxed_in": "r²SCAN", "starting_structure": "a calculated one from the Alexandria database"}, "ground_state": {"method": "r²SCAN", "program": "our DFT code", "energy_above_hull_meV_per_atom": 34, "magnetic_order": "none"}, "repeats": [{"of": "a study of the band edges with spin–orbit coupling", "report": ["VASP calculated the crystal again in r²SCAN with spin–orbit coupling, self-consistently and with no atom moved. VASP's levels were taken at the k-points of our DFT code's edges. The bands without the coupling are our DFT code's, and so is the finding of which levels have opposed spins.", "Band gap with the coupling: 0.65 eV, indirect, from a point near k = (0.17, 0, 0.5) to a point near k = (0.22, 0, 0). Here k is in the reciprocal axes of the conventional cell.", "Without the coupling, neither edge is a threefold level that lies clear of the other bands, so no split-off energy is given.", "Spins at the valence edge: the band's two branches lie within 1 meV of each other. The edge is a valley away from the k-points at which time reversal makes them meet, so it has no linear coefficient.", "Spins at the conduction edge: the band's two branches lie 53 meV apart. The edge is a valley away from the k-points at which time reversal makes them meet, so it has no linear coefficient."]}], "notes_on_the_results": {"notes": ["Without the coupling, neither edge is a threefold level that lies clear of the other bands, so no split-off energy is given.", "Spins at the valence edge: the band's two branches lie within 1 meV of each other. The edge is a valley away from the k-points at which time reversal makes them meet, so it has no linear coefficient. Of such points the band comes nearest to the edge at the zone-boundary point k = (0.5, 0, 0.5), 122 meV lower, near which its branches part by 2αk, with α of 0.11 eV Å along [0 0 1] and next to nothing across it.", "Spins at the conduction edge: the band's two branches lie 53 meV apart, with their spins along [0 1 0]. The edge is a valley away from the k-points at which time reversal makes them meet, so it has no linear coefficient.", "The remaining notes are on the crystal's structure and ground state.", "At its size, the gap in r²SCAN is typically 20 to 40% too narrow, by our tests, and can be under half the real one."]}, "run_times": {"this_property": ["Our DFT code, r²SCAN+SOC single point with band energies (6 atoms, 144 k-points, with a search for the band edges over many further k-points): 18 s on 16 vCPUs (AMD EPYC)."]}}